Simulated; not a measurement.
{"material": "amorphous Hf₀.₇Ti₀.₃O₂ on GaN", "family": "amorphous insulators on GaN and silicon carbide", "design": {"channel": "GaN", "host": "Hf", "guest": "Ti", "share": 0.3, "nitrogen": 0}, "what": "one periodic stack of amorphous Hf₀.₇Ti₀.₃O₂ and GaN(0001), with two interfaces", "formula": "Ga120Hf25Ti11H18N120O81", "method": "Quenched from the melt with the learned potential PET-MAD, and partly relaxed in r²SCAN with the channel's inner planes held. The barriers use this stack's line-up, HSE06 edges for the channel, and dielectric-dependent PBE0 edges for the vibrating glass. The channel is two mirrored halves, whose backs are capped with hydrogen and face each other across a gap.", "check_against_measurements": {"summary": "Barriers for holes were compared with 18 photoemission values from three groups, mostly of simple oxides on GaN. A change of insulator within one group's values was 0.63 eV off, against 1.03 eV for predicting no change, but among the metal oxides alone it was hardly better than predicting no change. Barriers for electrons failed the same check (1.6 eV off, no better than no change), and oxynitrides, the interface's own dipole and the other properties are unchecked.", "properties": {"barrier for holes": {"bar": "missed, with an error in a change of 0.63 eV, where 0.5 was allowed and predicting no change gives 1.03", "least_change_taken_as_resolved": "0.65 eV"}}, "failed": {"barrier for electrons": "an error in a change of 1.63 eV, against a bar of 0.50 and 1.60 for predicting no change"}}, "known_limit": "Against 12 measured cases on GaN and SiC, ten of this method's conduction edges were within about 0.8 eV, as often high as low. MgO's was about 3 eV too low, and that of an oxide of Al and Ti 1.5 eV too high. So a change in the barrier for electrons between insulators was no better than predicting none.", "caveats": ["By our own rule, a cell is partly crystallised if its cations' strongest Bragg peak is over half a perfect crystal's. Glassy ones have 0.15 to 0.4 of it, and some lie between.", "The hybrid's gaps of these glasses can miss those of real films by about 2 eV either way. Silica's is 9.9 eV against a measured 8.9 (Afanas'ev and Stesmans, 2000), and MgO's barriers on GaN are 2.3 eV for holes and 0.1 for electrons, against a measured 1.2 and 2.8 (Supardan and colleagues, 2019)."], "against_photoemission": "This very pair wasn't compared. In the check's HfO₂ on GaN, the barrier for holes is 0.31 eV above the median of 2 series of measurements (whose values span 1.3 eV). This design may miss by another amount.", "quench_ps": 13.8, "partly_crystallised": false, "strongest_bragg_peak_of_the_cations": 0.273, "barriers_ev": {"electrons": 1.112, "holes": 1.025}, "r2scan_gap_at_one_k_point_ev": 2.407, "largest_force_left_ev_angstrom": 0.173, "structure_from_learned_potential": {"lattice_angstrom": [[9.567, 5.524, 0.0], [-9.567, 5.524, 0.0], [0.0, 0.0, 45.785]], "sites_fractional": [["Ga", 0.0023, 0.4991, 0.6137], ["Ga", 0.1713, 0.8311, 0.6121], ["Ga", 0.0025, 0.9995, 0.6121], ["Ga", 0.1694, 0.3309, 0.6155], ["Ga", 0.3322, 0.6635, 0.6158], ["Ga", 0.3364, 0.1656, 0.6091], ["Ga", 0.4987, 0.4994, 0.6114], ["Ga", 0.6691, 0.8341, 0.6125], ["Ga", 0.5013, 0.9998, 0.6118], ["Ga", 0.6721, 0.3327, 0.6106], ["Ga", 0.8332, 0.663, 0.612], ["Ga", 0.8339, 0.1633, 0.6122], ["N", 0.1686, 0.6625, 0.5988], ["N", 0.3361, 0.9996, 0.5971], ["N", 0.1677, 0.1663, 0.5985], ["N", 0.3312, 0.4971, 0.5991], ["N", 0.4997, 0.83, 0.5999], ["N", 0.5049, 0.3353, 0.5981], ["N", 0.6671, 0.6664, 0.5985], ["N", 0.8357, 0.9981, 0.5983], ["N", 0.6696, 0.1655, 0.5978], ["N", 0.8364, 0.4995, 0.5979], ["N", 0.0015, 0.8315, 0.5997], ["N", 0.0029, 0.3306, 0.6003], ["Ga", 0.1673, 0.6656, 0.5565], ["Ga", 0.3337, 0.9995, 0.5553], ["Ga", 0.1663, 0.1675, 0.556], ["Ga", 0.3322, 0.4997, 0.5566], ["Ga", 0.4992, 0.8319, 0.5568], ["Ga", 0.5011, 0.3342, 0.5555], ["Ga", 0.6668, 0.6668, 0.556], ["Ga", 0.8335, 0.9997, 0.5559], ["Ga", 0.667, 0.1663, 0.5556], ["Ga", 0.8343, 0.5001, 0.5557], ["Ga", 0.0005, 0.8332, 0.5564], ["Ga", 0.001, 0.3333, 0.557], ["N", 0.0, 0.5, 0.5421], ["N", 0.1667, 0.8333, 0.5421], ["N", 0.0, 0.0, 0.5421], ["N", 0.1667, 0.3333, 0.5421], ["N", 0.3333, 0.6667, 0.5421], ["N", 0.3333, 0.1667, 0.5421], ["N", 0.5, 0.5, 0.5421], ["N", 0.6667, 0.8333, 0.5421], ["N", 0.5, 0.0, 0.5421], ["N", 0.6667, 0.3333, 0.5421], ["N", 0.8333, 0.6667, 0.5421], ["N", 0.8333, 0.1667, 0.5421], ["Ga", 0.0, 0.5, 0.4994], ["Ga", 0.1667, 0.8333, 0.4994], ["Ga", 0.0, 0.0, 0.4994], ["Ga", 0.1667, 0.3333, 0.4994], ["Ga", 0.3333, 0.6667, 0.4994], ["Ga", 0.3333, 0.1667, 0.4994], ["Ga", 0.5, 0.5, 0.4994], ["Ga", 0.6667, 0.8333, 0.4994], ["Ga", 0.5, 0.0, 0.4994], ["Ga", 0.6667, 0.3333, 0.4994], ["Ga", 0.8333, 0.6667, 0.4994], ["Ga", 0.8333, 0.1667, 0.4994], ["N", 0.1667, 0.6667, 0.4854], ["N", 0.3333, 1.0, 0.4854], ["N", 0.1667, 0.1667, 0.4854], ["N", 0.3333, 0.5, 0.4854], ["N", 0.5, 0.8333, 0.4854], ["N", 0.5, 0.3333, 0.4854], ["N", 0.6667, 0.6667, 0.4854], ["N", 0.8333, 1.0, 0.4854], ["N", 0.6667, 0.1667, 0.4854], ["N", 0.8333, 0.5, 0.4854], ["N", 0.0, 0.8333, 0.4854], ["N", 1.0, 0.3333, 0.4854], ["Ga", 0.1667, 0.6667, 0.4426], ["Ga", 0.3333, 1.0, 0.4426], ["Ga", 0.1667, 0.1667, 0.4426], ["Ga", 0.3333, 0.5, 0.4426], ["Ga", 0.5, 0.8333, 0.4426], ["Ga", 0.5, 0.3333, 0.4426], ["Ga", 0.6667, 0.6667, 0.4426], ["Ga", 0.8333, 1.0, 0.4426], ["Ga", 0.6667, 0.1667, 0.4426], ["Ga", 0.8333, 0.5, 0.4426], ["Ga", 0.0, 0.8333, 0.4426], ["Ga", 1.0, 0.3333, 0.4426], ["N", 0.0, 0.5, 0.4287], ["N", 0.1667, 0.8333, 0.4287], ["N", 0.0, 0.0, 0.4287], ["N", 0.1667, 0.3333, 0.4287], ["N", 0.3333, 0.6667, 0.4287], ["N", 0.3333, 0.1667, 0.4287], ["N", 0.5, 0.5, 0.4287], ["N", 0.6667, 0.8333, 0.4287], ["N", 0.5, 0.0, 0.4287], ["N", 0.6667, 0.3333, 0.4287], ["N", 0.8333, 0.6667, 0.4287], ["N", 0.8333, 0.1667, 0.4287], ["Ga", 0.0, 0.5, 0.3859], ["Ga", 0.1667, 0.8333, 0.3859], ["Ga", 0.0, 0.0, 0.3859], ["Ga", 0.1667, 0.3333, 0.3859], ["Ga", 0.3333, 0.6667, 0.3859], ["Ga", 0.3333, 0.1667, 0.3859], ["Ga", 0.5, 0.5, 0.3859], ["Ga", 0.6667, 0.8333, 0.3859], ["Ga", 0.5, 0.0, 0.3859], ["Ga", 0.6667, 0.3333, 0.3859], ["Ga", 0.8333, 0.6667, 0.3859], ["Ga", 0.8333, 0.1667, 0.3859], ["N", 0.1667, 0.6667, 0.3719], ["N", 0.3333, 1.0, 0.3719], ["N", 0.1667, 0.1667, 0.3719], ["N", 0.3333, 0.5, 0.3719], ["N", 0.5, 0.8333, 0.3719], ["N", 0.5, 0.3333, 0.3719], ["N", 0.6667, 0.6667, 0.3719], ["N", 0.8333, 1.0, 0.3719], ["N", 0.6667, 0.1667, 0.3719], ["N", 0.8333, 0.5, 0.3719], ["N", 0.0, 0.8333, 0.3719], ["N", 1.0, 0.3333, 0.3719], ["H", 0.3333, 1.0, 0.3496], ["H", 0.1667, 0.1667, 0.3496], ["H", 0.3333, 0.5, 0.3496], ["H", 0.5, 0.8333, 0.3496], ["H", 0.6667, 0.6667, 0.3496], ["H", 0.6667, 0.1667, 0.3496], ["H", 0.8333, 0.5, 0.3496], ["H", 0.0, 0.8333, 0.3496], ["H", 1.0, 0.3333, 0.3496], ["Ga", 0.9935, 0.5014, 0.9989], ["Ga", 0.1584, 0.8315, 0.9993], ["Ga", 0.9924, 0.0046, 0.0016], ["Ga", 0.1685, 0.339, 0.0009], ["Ga", 0.3303, 0.6673, 0.9992], ["Ga", 0.3254, 0.1646, 0.9998], ["Ga", 0.502, 0.5042, 0.9995], ["Ga", 0.6625, 0.8318, 0.0001], ["Ga", 0.4916, 1.0, 0.0018], ["Ga", 0.6616, 0.3334, 0.9995], ["Ga", 0.8313, 0.6713, 0.0028], ["Ga", 0.8227, 0.1651, 0.0007], ["N", 0.162, 0.6664, 0.0131], ["N", 0.3238, 0.9977, 0.0143], ["N", 0.163, 0.1694, 0.0146], ["N", 0.3351, 0.5039, 0.0145], ["N", 0.4964, 0.8347, 0.0134], ["N", 0.4939, 0.3325, 0.0127], ["N", 0.6637, 0.668, 0.0152], ["N", 0.8248, 0.0006, 0.0151], ["N", 0.659, 0.1673, 0.015], ["N", 0.8273, 0.4996, 0.0141], ["N", 0.9988, 0.8399, 0.0146], ["N", 0.9952, 0.3339, 0.012], ["Ga", 0.1664, 0.6667, 0.0561], ["Ga", 0.3317, 0.9996, 0.0568], ["Ga", 0.1667, 0.1671, 0.0569], ["Ga", 0.3343, 0.5009, 0.0567], ["Ga", 0.4997, 0.8332, 0.0564], ["Ga", 0.4993, 0.3333, 0.0561], ["Ga", 0.6659, 0.6667, 0.0573], ["Ga", 0.832, 0.9998, 0.0571], ["Ga", 0.6658, 0.1669, 0.0571], ["Ga", 0.8325, 0.4993, 0.0567], ["Ga", 0.0008, 0.8347, 0.0571], ["Ga", 0.9995, 0.3335, 0.0561], ["N", 0.0, 0.5, 0.0707], ["N", 0.1667, 0.8333, 0.0707], ["N", 0.0, 0.0, 0.0707], ["N", 0.1667, 0.3333, 0.0707], ["N", 0.3333, 0.6667, 0.0707], ["N", 0.3333, 0.1667, 0.0707], ["N", 0.5, 0.5, 0.0707], ["N", 0.6667, 0.8333, 0.0707], ["N", 0.5, 0.0, 0.0707], ["N", 0.6667, 0.3333, 0.0707], ["N", 0.8333, 0.6667, 0.0707], ["N", 0.8333, 0.1667, 0.0707], ["Ga", 0.0, 0.5, 0.1134], ["Ga", 0.1667, 0.8333, 0.1134], ["Ga", 0.0, 0.0, 0.1134], ["Ga", 0.1667, 0.3333, 0.1134], ["Ga", 0.3333, 0.6667, 0.1134], ["Ga", 0.3333, 0.1667, 0.1134], ["Ga", 0.5, 0.5, 0.1134], ["Ga", 0.6667, 0.8333, 0.1134], ["Ga", 0.5, 0.0, 0.1134], ["Ga", 0.6667, 0.3333, 0.1134], ["Ga", 0.8333, 0.6667, 0.1134], ["Ga", 0.8333, 0.1667, 0.1134], ["N", 0.1667, 0.6667, 0.1274], ["N", 0.3333, 1.0, 0.1274], ["N", 0.1667, 0.1667, 0.1274], ["N", 0.3333, 0.5, 0.1274], ["N", 0.5, 0.8333, 0.1274], ["N", 0.5, 0.3333, 0.1274], ["N", 0.6667, 0.6667, 0.1274], ["N", 0.8333, 1.0, 0.1274], ["N", 0.6667, 0.1667, 0.1274], ["N", 0.8333, 0.5, 0.1274], ["N", 0.0, 0.8333, 0.1274], ["N", 1.0, 0.3333, 0.1274], ["Ga", 0.1667, 0.6667, 0.1702], ["Ga", 0.3333, 1.0, 0.1702], ["Ga", 0.1667, 0.1667, 0.1702], ["Ga", 0.3333, 0.5, 0.1702], ["Ga", 0.5, 0.8333, 0.1702], ["Ga", 0.5, 0.3333, 0.1702], ["Ga", 0.6667, 0.6667, 0.1702], ["Ga", 0.8333, 1.0, 0.1702], ["Ga", 0.6667, 0.1667, 0.1702], ["Ga", 0.8333, 0.5, 0.1702], ["Ga", 0.0, 0.8333, 0.1702], ["Ga", 1.0, 0.3333, 0.1702], ["N", 0.0, 0.5, 0.1842], ["N", 0.1667, 0.8333, 0.1842], ["N", 0.0, 0.0, 0.1842], ["N", 0.1667, 0.3333, 0.1842], ["N", 0.3333, 0.6667, 0.1842], ["N", 0.3333, 0.1667, 0.1842], ["N", 0.5, 0.5, 0.1842], ["N", 0.6667, 0.8333, 0.1842], ["N", 0.5, 0.0, 0.1842], ["N", 0.6667, 0.3333, 0.1842], ["N", 0.8333, 0.6667, 0.1842], ["N", 0.8333, 0.1667, 0.1842], ["Ga", 0.0, 0.5, 0.2269], ["Ga", 0.1667, 0.8333, 0.2269], ["Ga", 0.0, 0.0, 0.2269], ["Ga", 0.1667, 0.3333, 0.2269], ["Ga", 0.3333, 0.6667, 0.2269], ["Ga", 0.3333, 0.1667, 0.2269], ["Ga", 0.5, 0.5, 0.2269], ["Ga", 0.6667, 0.8333, 0.2269], ["Ga", 0.5, 0.0, 0.2269], ["Ga", 0.6667, 0.3333, 0.2269], ["Ga", 0.8333, 0.6667, 0.2269], ["Ga", 0.8333, 0.1667, 0.2269], ["N", 0.1667, 0.6667, 0.2409], ["N", 0.3333, 1.0, 0.2409], ["N", 0.1667, 0.1667, 0.2409], ["N", 0.3333, 0.5, 0.2409], ["N", 0.5, 0.8333, 0.2409], ["N", 0.5, 0.3333, 0.2409], ["N", 0.6667, 0.6667, 0.2409], ["N", 0.8333, 1.0, 0.2409], ["N", 0.6667, 0.1667, 0.2409], ["N", 0.8333, 0.5, 0.2409], ["N", 0.0, 0.8333, 0.2409], ["N", 1.0, 0.3333, 0.2409], ["H", 0.3333, 1.0, 0.2632], ["H", 0.1667, 0.1667, 0.2632], ["H", 0.3333, 0.5, 0.2632], ["H", 0.5, 0.8333, 0.2632], ["H", 0.6667, 0.6667, 0.2632], ["H", 0.6667, 0.1667, 0.2632], ["H", 0.8333, 0.5, 0.2632], ["H", 0.0, 0.8333, 0.2632], ["H", 1.0, 0.3333, 0.2632], ["Hf", 0.145, 0.1767, 0.9366], ["Ti", 0.4909, 0.9277, 0.7429], ["O", 0.6851, 0.8298, 0.9601], ["Ti", 0.5114, 0.3138, 0.6725], ["O", 0.5336, 0.9732, 0.7053], ["O", 0.2625, 0.5569, 0.8991], ["O", 0.8088, 0.1301, 0.6523], ["O", 0.0789, 0.6757, 0.9047], ["O", 0.8003, 0.341, 0.7062], ["O", 0.9967, 0.6682, 0.7607], ["O", 0.334, 0.6377, 0.6553], ["O", 0.9577, 0.6276, 0.8178], ["O", 0.3619, 0.3221, 0.6975], ["O", 0.6449, 0.0962, 0.7598], ["O", 0.7924, 0.7528, 0.7865], ["O", 0.9739, 0.6842, 0.702], ["Hf", 0.7687, 0.8842, 0.8142], ["O", 0.5424, 0.8019, 0.7534], ["O", 0.5756, 0.1248, 0.8495], ["O", 0.3447, 0.8622, 0.9091], ["Hf", 0.2819, 0.9798, 0.9322], ["O", 0.5863, 0.6828, 0.8253], ["O", 0.4859, 0.141, 0.7988], ["Ti", 0.2341, 0.3938, 0.8746], ["Ti", 0.9658, 0.6496, 0.938], ["O", 0.9969, 0.2543, 0.7553], ["O", 0.214, 0.9945, 0.6988], ["O", 0.3333, 0.9373, 0.756], ["O", 0.3053, 0.9569, 0.8592], ["O", 0.5502, 0.6421, 0.9086], ["Hf", 0.1269, 0.8279, 0.8341], ["O", 0.4008, 0.2775, 0.8374], ["Ti", 0.0262, 0.0821, 0.748], ["O", 0.51, 0.6049, 0.7069], ["O", 0.6441, 0.4698, 0.6949], ["Hf", 0.4653, 0.4645, 0.8153], ["O", 0.1417, 0.0168, 0.9104], ["O", 0.6549, 0.0352, 0.9091], ["O", 0.9711, 0.1303, 0.9112], ["O", 0.7811, 0.8235, 0.7054], ["O", 0.347, 0.1796, 0.6496], ["Hf", 0.8507, 0.003, 0.6799], ["O", 0.2094, 0.2177, 0.7595], ["O", 0.9776, 0.053, 0.9632], ["O", 0.7653, 0.1371, 0.961], ["O", 0.0026, 0.8528, 0.8581], ["Ti", 0.7125, 0.6756, 0.9341], ["O", 0.2837, 0.1328, 0.9594], ["Hf", 0.7047, 0.7739, 0.7472], ["O", 0.2075, 0.3351, 0.809], ["Ti", 0.5056, 0.0011, 0.8833], ["O", 0.0984, 0.4087, 0.8538], ["O", 0.5327, 0.5337, 0.9589], ["O", 0.7658, 0.8839, 0.8596], ["O", 0.7992, 0.3646, 0.7763], ["Ti", 0.0475, 0.2288, 0.8284], ["O", 0.9796, 0.4936, 0.6528], ["O", 0.8508, 0.7012, 0.9631], ["Hf", 0.969, 0.981, 0.8813], ["Ti", 0.4001, 0.1181, 0.8348], ["Hf", 0.8131, 0.5703, 0.7821], ["O", 0.8267, 0.8544, 0.9132], ["O", 0.5149, 0.0139, 0.6516], ["Ti", 0.2348, 0.7018, 0.8873], ["O", 0.649, 0.3054, 0.9593], ["O", 0.4999, 0.1747, 0.6931], ["O", 0.7004, 0.8349, 0.6531], ["O", 0.0996, 0.9618, 0.7522], ["O", 0.1881, 0.3226, 0.6566], ["O", 0.2794, 0.3388, 0.9094], ["O", 0.6699, 0.9876, 0.8094], ["O", 0.3996, 0.5078, 0.8566], ["O", 0.1476, 0.5277, 0.787], ["Hf", 0.2031, 0.4085, 0.7639], ["O", 0.111, 0.1885, 0.863], ["Hf", 0.6709, 0.1529, 0.6799], ["O", 0.3382, 0.6542, 0.9598], ["O", 0.4693, 0.2574, 0.7495], ["Hf", 0.1157, 0.8004, 0.7311], ["Hf", 0.6616, 0.6584, 0.6762], ["O", 0.8056, 0.6345, 0.6522], ["Hf", 0.3099, 0.0971, 0.7694], ["O", 0.0127, 0.0247, 0.6531], ["Hf", 0.0387, 0.4986, 0.8214], ["Hf", 0.3202, 0.4949, 0.6825], ["Hf", 0.3689, 0.5281, 0.9363], ["Hf", 0.6811, 0.1671, 0.8063], ["O", 0.7951, 0.5935, 0.916], ["O", 0.2334, 0.4635, 0.722], ["O", 0.2271, 0.0046, 0.8098], ["Ti", 0.6103, 0.15, 0.941], ["O", 0.6365, 0.4667, 0.8068], ["O", 0.6907, 0.5772, 0.7468], ["O", 0.4629, 0.0141, 0.9614], ["O", 0.9702, 0.5201, 0.9591], ["O", 0.6719, 0.322, 0.6521], ["O", 0.2099, 0.3554, 0.9611], ["Hf", 0.8607, 0.5174, 0.68], ["Hf", 0.799, 0.0033, 0.9362], ["O", 0.2715, 0.7826, 0.7117], ["O", 0.4204, 0.484, 0.7713], ["Hf", 0.1904, 0.1432, 0.6789], ["O", 0.029, 0.0982, 0.7076], ["O", 0.2115, 0.8395, 0.65], ["Hf", 0.5625, 0.7185, 0.8677], ["O", 0.4632, 0.8212, 0.8682], ["O", 0.1391, 0.8215, 0.9578], ["O", 0.8962, 0.2781, 0.8196], ["O", 0.4971, 0.4991, 0.6525], ["O", 0.1756, 0.6776, 0.8474], ["Hf", 0.8228, 0.2524, 0.7428], ["O", 0.844, 0.9705, 0.7592], ["Hf", 0.4966, 0.4316, 0.7347], ["O", 0.9617, 0.0486, 0.8164], ["O", 0.4788, 0.1235, 0.9102], ["O", 0.7934, 0.1079, 0.7077], ["Hf", 0.3415, 0.9301, 0.6812]]}, "structure_after_r2scan": {"lattice_angstrom": [[9.567, 5.524, 0.0], [-9.567, 5.524, 0.0], [0.0, 0.0, 45.785]], "sites_fractional": [["Ga", 0.0039, 0.4994, 0.6136], ["Ga", 0.1718, 0.8311, 0.6115], ["Ga", 0.0033, 0.9992, 0.612], ["Ga", 0.1705, 0.3308, 0.6155], ["Ga", 0.3334, 0.6633, 0.6157], ["Ga", 0.338, 0.1659, 0.6093], ["Ga", 0.4999, 0.5, 0.612], ["Ga", 0.6705, 0.8335, 0.6129], ["Ga", 0.5018, 0.9989, 0.6121], ["Ga", 0.6726, 0.3324, 0.611], ["Ga", 0.8331, 0.6618, 0.6117], ["Ga", 0.8344, 0.1628, 0.6125], ["N", 0.1701, 0.6628, 0.5987], ["N", 0.3378, 0.0002, 0.5971], ["N", 0.1691, 0.1662, 0.5986], ["N", 0.3323, 0.4969, 0.5993], ["N", 0.5014, 0.8299, 0.6], ["N", 0.5063, 0.3361, 0.5983], ["N", 0.6676, 0.6663, 0.5986], ["N", 0.8364, 0.998, 0.5985], ["N", 0.6701, 0.1651, 0.5981], ["N", 0.8372, 0.4984, 0.5979], ["N", 0.0014, 0.8309, 0.5995], ["N", 0.0035, 0.33, 0.6005], ["Ga", 0.1675, 0.6656, 0.5565], ["Ga", 0.3341, 0.9997, 0.5553], ["Ga", 0.1665, 0.1675, 0.5561], ["Ga", 0.3324, 0.4997, 0.5568], ["Ga", 0.4995, 0.8319, 0.5569], ["Ga", 0.5014, 0.3346, 0.5557], ["Ga", 0.6666, 0.6668, 0.5561], ["Ga", 0.8334, 0.9997, 0.556], ["Ga", 0.667, 0.1662, 0.5558], ["Ga", 0.8344, 0.4999, 0.5558], ["Ga", 0.0003, 0.8331, 0.5563], ["Ga", 0.0011, 0.3332, 0.5571], ["N", 0.0, 0.5, 0.5421], ["N", 0.1667, 0.8333, 0.5421], ["N", 0.0, 0.0, 0.5421], ["N", 0.1667, 0.3333, 0.5421], ["N", 0.3333, 0.6667, 0.5421], ["N", 0.3333, 0.1667, 0.5421], ["N", 0.5, 0.5, 0.5421], ["N", 0.6667, 0.8333, 0.5421], ["N", 0.5, 0.0, 0.5421], ["N", 0.6667, 0.3333, 0.5421], ["N", 0.8333, 0.6667, 0.5421], ["N", 0.8333, 0.1667, 0.5421], ["Ga", 0.0, 0.5, 0.4994], ["Ga", 0.1667, 0.8333, 0.4994], ["Ga", 0.0, 0.0, 0.4994], ["Ga", 0.1667, 0.3333, 0.4994], ["Ga", 0.3333, 0.6667, 0.4994], ["Ga", 0.3333, 0.1667, 0.4994], ["Ga", 0.5, 0.5, 0.4994], ["Ga", 0.6667, 0.8333, 0.4994], ["Ga", 0.5, 0.0, 0.4994], ["Ga", 0.6667, 0.3333, 0.4994], ["Ga", 0.8333, 0.6667, 0.4994], ["Ga", 0.8333, 0.1667, 0.4994], ["N", 0.1667, 0.6667, 0.4854], ["N", 0.3333, 1.0, 0.4854], ["N", 0.1667, 0.1667, 0.4854], ["N", 0.3333, 0.5, 0.4854], ["N", 0.5, 0.8333, 0.4854], ["N", 0.5, 0.3333, 0.4854], ["N", 0.6667, 0.6667, 0.4854], ["N", 0.8333, 1.0, 0.4854], ["N", 0.6667, 0.1667, 0.4854], ["N", 0.8333, 0.5, 0.4854], ["N", 0.0, 0.8333, 0.4854], ["N", 1.0, 0.3333, 0.4854], ["Ga", 0.1667, 0.6667, 0.4426], ["Ga", 0.3333, 1.0, 0.4426], ["Ga", 0.1667, 0.1667, 0.4426], ["Ga", 0.3333, 0.5, 0.4426], ["Ga", 0.5, 0.8333, 0.4426], ["Ga", 0.5, 0.3333, 0.4426], ["Ga", 0.6667, 0.6667, 0.4426], ["Ga", 0.8333, 1.0, 0.4426], ["Ga", 0.6667, 0.1667, 0.4426], ["Ga", 0.8333, 0.5, 0.4426], ["Ga", 0.0, 0.8333, 0.4426], ["Ga", 1.0, 0.3333, 0.4426], ["N", 0.0, 0.5, 0.4287], ["N", 0.1667, 0.8333, 0.4287], ["N", 0.0, 0.0, 0.4287], ["N", 0.1667, 0.3333, 0.4287], ["N", 0.3333, 0.6667, 0.4287], ["N", 0.3333, 0.1667, 0.4287], ["N", 0.5, 0.5, 0.4287], ["N", 0.6667, 0.8333, 0.4287], ["N", 0.5, 0.0, 0.4287], ["N", 0.6667, 0.3333, 0.4287], ["N", 0.8333, 0.6667, 0.4287], ["N", 0.8333, 0.1667, 0.4287], ["Ga", 0.0, 0.5, 0.3859], ["Ga", 0.1667, 0.8333, 0.3859], ["Ga", 0.0, 0.0, 0.3859], ["Ga", 0.1667, 0.3333, 0.3859], ["Ga", 0.3333, 0.6667, 0.3859], ["Ga", 0.3333, 0.1667, 0.3859], ["Ga", 0.5, 0.5, 0.3859], ["Ga", 0.6667, 0.8333, 0.3859], ["Ga", 0.5, 0.0, 0.3859], ["Ga", 0.6667, 0.3333, 0.3859], ["Ga", 0.8333, 0.6667, 0.3859], ["Ga", 0.8333, 0.1667, 0.3859], ["N", 0.1667, 0.6667, 0.3719], ["N", 0.3333, 1.0, 0.3719], ["N", 0.1667, 0.1667, 0.3719], ["N", 0.3333, 0.5, 0.3719], ["N", 0.5, 0.8333, 0.3719], ["N", 0.5, 0.3333, 0.3719], ["N", 0.6667, 0.6667, 0.3719], ["N", 0.8333, 1.0, 0.3719], ["N", 0.6667, 0.1667, 0.3719], ["N", 0.8333, 0.5, 0.3719], ["N", 0.0, 0.8333, 0.3719], ["N", 1.0, 0.3333, 0.3719], ["H", 0.3333, 1.0, 0.3496], ["H", 0.1667, 0.1667, 0.3496], ["H", 0.3333, 0.5, 0.3496], ["H", 0.5, 0.8333, 0.3496], ["H", 0.6667, 0.6667, 0.3496], ["H", 0.6667, 0.1667, 0.3496], ["H", 0.8333, 0.5, 0.3496], ["H", 0.0, 0.8333, 0.3496], ["H", 1.0, 0.3333, 0.3496], ["Ga", 0.995, 0.5012, 0.9994], ["Ga", 0.1604, 0.8322, 0.9991], ["Ga", 0.9942, 0.0061, 0.0012], ["Ga", 0.1704, 0.3392, 0.0005], ["Ga", 0.3319, 0.6675, 0.9989], ["Ga", 0.3265, 0.1651, 0.9999], ["Ga", 0.5042, 0.5046, 1.0], ["Ga", 0.6646, 0.8324, 0.9996], ["Ga", 0.4939, 0.0011, 0.0016], ["Ga", 0.6635, 0.3341, 0.9995], ["Ga", 0.8332, 0.6719, 0.0027], ["Ga", 0.8244, 0.1651, 0.0004], ["N", 0.1639, 0.667, 0.0131], ["N", 0.3257, 0.9984, 0.0141], ["N", 0.1643, 0.17, 0.0146], ["N", 0.3367, 0.5043, 0.0145], ["N", 0.4982, 0.8353, 0.0132], ["N", 0.4955, 0.3323, 0.0129], ["N", 0.6662, 0.6694, 0.0152], ["N", 0.8264, 0.001, 0.015], ["N", 0.6611, 0.1681, 0.015], ["N", 0.8289, 0.5005, 0.0143], ["N", 0.001, 0.8413, 0.0145], ["N", 0.9969, 0.3338, 0.0121], ["Ga", 0.1667, 0.6669, 0.0561], ["Ga", 0.3318, 0.9996, 0.0567], ["Ga", 0.1666, 0.1672, 0.0568], ["Ga", 0.3342, 0.5009, 0.0566], ["Ga", 0.5, 0.8333, 0.0562], ["Ga", 0.4994, 0.3332, 0.0561], ["Ga", 0.6662, 0.6671, 0.0572], ["Ga", 0.8321, 0.9998, 0.057], ["Ga", 0.666, 0.167, 0.057], ["Ga", 0.8325, 0.4995, 0.0568], ["Ga", 0.0011, 0.8351, 0.0569], ["Ga", 0.9997, 0.3333, 0.056], ["N", 0.0, 0.5, 0.0707], ["N", 0.1667, 0.8333, 0.0707], ["N", 0.0, 0.0, 0.0707], ["N", 0.1667, 0.3333, 0.0707], ["N", 0.3333, 0.6667, 0.0707], ["N", 0.3333, 0.1667, 0.0707], ["N", 0.5, 0.5, 0.0707], ["N", 0.6667, 0.8333, 0.0707], ["N", 0.5, 0.0, 0.0707], ["N", 0.6667, 0.3333, 0.0707], ["N", 0.8333, 0.6667, 0.0707], ["N", 0.8333, 0.1667, 0.0707], ["Ga", 0.0, 0.5, 0.1134], ["Ga", 0.1667, 0.8333, 0.1134], ["Ga", 0.0, 0.0, 0.1134], ["Ga", 0.1667, 0.3333, 0.1134], ["Ga", 0.3333, 0.6667, 0.1134], ["Ga", 0.3333, 0.1667, 0.1134], ["Ga", 0.5, 0.5, 0.1134], ["Ga", 0.6667, 0.8333, 0.1134], ["Ga", 0.5, 0.0, 0.1134], ["Ga", 0.6667, 0.3333, 0.1134], ["Ga", 0.8333, 0.6667, 0.1134], ["Ga", 0.8333, 0.1667, 0.1134], ["N", 0.1667, 0.6667, 0.1274], ["N", 0.3333, 1.0, 0.1274], ["N", 0.1667, 0.1667, 0.1274], ["N", 0.3333, 0.5, 0.1274], ["N", 0.5, 0.8333, 0.1274], ["N", 0.5, 0.3333, 0.1274], ["N", 0.6667, 0.6667, 0.1274], ["N", 0.8333, 1.0, 0.1274], ["N", 0.6667, 0.1667, 0.1274], ["N", 0.8333, 0.5, 0.1274], ["N", 0.0, 0.8333, 0.1274], ["N", 1.0, 0.3333, 0.1274], ["Ga", 0.1667, 0.6667, 0.1702], ["Ga", 0.3333, 1.0, 0.1702], ["Ga", 0.1667, 0.1667, 0.1702], ["Ga", 0.3333, 0.5, 0.1702], ["Ga", 0.5, 0.8333, 0.1702], ["Ga", 0.5, 0.3333, 0.1702], ["Ga", 0.6667, 0.6667, 0.1702], ["Ga", 0.8333, 1.0, 0.1702], ["Ga", 0.6667, 0.1667, 0.1702], ["Ga", 0.8333, 0.5, 0.1702], ["Ga", 0.0, 0.8333, 0.1702], ["Ga", 1.0, 0.3333, 0.1702], ["N", 0.0, 0.5, 0.1842], ["N", 0.1667, 0.8333, 0.1842], ["N", 0.0, 0.0, 0.1842], ["N", 0.1667, 0.3333, 0.1842], ["N", 0.3333, 0.6667, 0.1842], ["N", 0.3333, 0.1667, 0.1842], ["N", 0.5, 0.5, 0.1842], ["N", 0.6667, 0.8333, 0.1842], ["N", 0.5, 0.0, 0.1842], ["N", 0.6667, 0.3333, 0.1842], ["N", 0.8333, 0.6667, 0.1842], ["N", 0.8333, 0.1667, 0.1842], ["Ga", 0.0, 0.5, 0.2269], ["Ga", 0.1667, 0.8333, 0.2269], ["Ga", 0.0, 0.0, 0.2269], ["Ga", 0.1667, 0.3333, 0.2269], ["Ga", 0.3333, 0.6667, 0.2269], ["Ga", 0.3333, 0.1667, 0.2269], ["Ga", 0.5, 0.5, 0.2269], ["Ga", 0.6667, 0.8333, 0.2269], ["Ga", 0.5, 0.0, 0.2269], ["Ga", 0.6667, 0.3333, 0.2269], ["Ga", 0.8333, 0.6667, 0.2269], ["Ga", 0.8333, 0.1667, 0.2269], ["N", 0.1667, 0.6667, 0.2409], ["N", 0.3333, 1.0, 0.2409], ["N", 0.1667, 0.1667, 0.2409], ["N", 0.3333, 0.5, 0.2409], ["N", 0.5, 0.8333, 0.2409], ["N", 0.5, 0.3333, 0.2409], ["N", 0.6667, 0.6667, 0.2409], ["N", 0.8333, 1.0, 0.2409], ["N", 0.6667, 0.1667, 0.2409], ["N", 0.8333, 0.5, 0.2409], ["N", 0.0, 0.8333, 0.2409], ["N", 1.0, 0.3333, 0.2409], ["H", 0.3333, 1.0, 0.2632], ["H", 0.1667, 0.1667, 0.2632], ["H", 0.3333, 0.5, 0.2632], ["H", 0.5, 0.8333, 0.2632], ["H", 0.6667, 0.6667, 0.2632], ["H", 0.6667, 0.1667, 0.2632], ["H", 0.8333, 0.5, 0.2632], ["H", 0.0, 0.8333, 0.2632], ["H", 1.0, 0.3333, 0.2632], ["Hf", 0.1456, 0.1746, 0.9357], ["Ti", 0.5116, 0.9371, 0.7448], ["O", 0.6898, 0.8312, 0.9598], ["Ti", 0.5124, 0.3118, 0.6735], ["O", 0.53, 0.9642, 0.7063], ["O", 0.3047, 0.5738, 0.8964], ["O", 0.8097, 0.1292, 0.6527], ["O", 0.0919, 0.6606, 0.9066], ["O", 0.8029, 0.3398, 0.7054], ["O", 0.999, 0.6584, 0.7584], ["O", 0.3368, 0.6407, 0.6554], ["O", 0.9763, 0.6311, 0.8168], ["O", 0.3637, 0.3191, 0.6977], ["O", 0.6604, 0.1006, 0.7607], ["O", 0.8054, 0.7543, 0.7898], ["O", 0.953, 0.6849, 0.7011], ["Hf", 0.7587, 0.8701, 0.8181], ["O", 0.561, 0.8069, 0.7556], ["O", 0.5809, 0.1348, 0.8491], ["O", 0.3504, 0.8679, 0.9089], ["Hf", 0.2868, 0.9834, 0.9325], ["O", 0.5731, 0.682, 0.8241], ["O", 0.4897, 0.1275, 0.7972], ["Ti", 0.2501, 0.3833, 0.8746], ["Ti", 0.9748, 0.6469, 0.9385], ["O", 0.003, 0.2576, 0.7528], ["O", 0.2167, 0.9932, 0.6982], ["O", 0.3466, 0.9377, 0.7531], ["O", 0.3165, 0.9613, 0.8586], ["O", 0.564, 0.6398, 0.9096], ["Hf", 0.1361, 0.8255, 0.835], ["O", 0.3903, 0.2674, 0.8289], ["Ti", 0.0364, 0.0837, 0.7476], ["O", 0.5113, 0.6031, 0.7067], ["O", 0.645, 0.4684, 0.6961], ["Hf", 0.4911, 0.4687, 0.8143], ["O", 0.149, 0.0187, 0.9103], ["O", 0.6598, 0.0396, 0.9087], ["O", 0.9726, 0.1259, 0.9093], ["O", 0.7844, 0.8262, 0.7067], ["O", 0.352, 0.1813, 0.6496], ["Hf", 0.8538, 0.003, 0.6802], ["O", 0.2148, 0.2141, 0.76], ["O", 0.9803, 0.0566, 0.9629], ["O", 0.7689, 0.136, 0.9608], ["O", 0.0161, 0.8423, 0.8617], ["Ti", 0.7262, 0.6789, 0.9334], ["O", 0.2842, 0.1325, 0.9598], ["Hf", 0.7225, 0.782, 0.7493], ["O", 0.147, 0.2945, 0.8063], ["Ti", 0.5099, 0.006, 0.8829], ["O", 0.1134, 0.4091, 0.8557], ["O", 0.5388, 0.5325, 0.9599], ["O", 0.7464, 0.8394, 0.8629], ["O", 0.8075, 0.3654, 0.7765], ["Ti", 0.0308, 0.2243, 0.8342], ["O", 0.985, 0.4971, 0.6528], ["O", 0.859, 0.7002, 0.9634], ["Hf", 0.9675, 0.973, 0.8794], ["Ti", 0.4046, 0.1151, 0.8326], ["Hf", 0.8271, 0.5727, 0.7825], ["O", 0.8395, 0.8552, 0.9144], ["O", 0.5157, 0.0097, 0.6519], ["Ti", 0.2498, 0.7033, 0.8882], ["O", 0.6538, 0.307, 0.9595], ["O", 0.5014, 0.171, 0.6935], ["O", 0.7046, 0.8337, 0.6536], ["O", 0.1063, 0.9599, 0.7509], ["O", 0.1918, 0.323, 0.6564], ["O", 0.2908, 0.3416, 0.9108], ["O", 0.6867, 0.998, 0.8117], ["O", 0.4175, 0.4856, 0.8561], ["O", 0.1673, 0.534, 0.7887], ["Hf", 0.2042, 0.4047, 0.7645], ["O", 0.1404, 0.1978, 0.8644], ["Hf", 0.6695, 0.1472, 0.6804], ["O", 0.3426, 0.6526, 0.9596], ["O", 0.4747, 0.2607, 0.7499], ["Hf", 0.1073, 0.7933, 0.7281], ["Hf", 0.6668, 0.6597, 0.6773], ["O", 0.7991, 0.6259, 0.6513], ["Hf", 0.3163, 0.0918, 0.7682], ["O", 0.0146, 0.0244, 0.6529], ["Hf", 0.0555, 0.502, 0.8228], ["Hf", 0.3241, 0.4964, 0.6821], ["Hf", 0.3801, 0.5283, 0.9371], ["Hf", 0.6899, 0.1731, 0.8073], ["O", 0.8101, 0.5951, 0.9159], ["O", 0.2434, 0.4601, 0.7228], ["O", 0.2303, 0.9933, 0.8083], ["Ti", 0.6155, 0.1527, 0.9408], ["O", 0.6621, 0.4698, 0.8109], ["O", 0.6899, 0.5789, 0.7496], ["O", 0.468, 0.0164, 0.9614], ["O", 0.9725, 0.5149, 0.9597], ["O", 0.6739, 0.3218, 0.6525], ["O", 0.2128, 0.3541, 0.961], ["Hf", 0.8581, 0.5128, 0.6789], ["Hf", 0.8018, 0.0031, 0.9353], ["O", 0.2467, 0.7626, 0.7078], ["O", 0.4183, 0.4729, 0.7733], ["Hf", 0.1928, 0.1419, 0.6784], ["O", 0.0326, 0.0982, 0.7071], ["O", 0.2098, 0.8443, 0.6494], ["Hf", 0.542, 0.6976, 0.8689], ["O", 0.4713, 0.8284, 0.8685], ["O", 0.1452, 0.8211, 0.9577], ["O", 0.8961, 0.2881, 0.8241], ["O", 0.4995, 0.5022, 0.6531], ["O", 0.1878, 0.6783, 0.8484], ["Hf", 0.8312, 0.2581, 0.7421], ["O", 0.8628, 0.9756, 0.7633], ["Hf", 0.4974, 0.4335, 0.7348], ["O", 0.9388, 0.0281, 0.8354], ["O", 0.4834, 0.1272, 0.9104], ["O", 0.7921, 0.1036, 0.7083], ["Hf", 0.3391, 0.9217, 0.681]]}, "definitions": "The barrier for holes is the channel's valence edge less the insulator's, and that for electrons is the insulator's conduction edge less the channel's. By our own rule, the glass's valence edge passes over one filled level for every 20 anions, which in oxides usually puts it 0.2 to 0.7 eV under the highest, and with nitrogen can put it further. Its conduction edge passes over up to as many empty levels that are spread over fewer than ten atoms.", "run_times": ["r²SCAN and HSE06 on the channel's crystal (4 atoms): 11 s on 16 vCPUs (Intel Xeon).", "melt, quench and vibrations of the glass with PET-MAD, 6 runs (99 atoms): 1,071 to 1,687 s each on 4 vCPUs (AMD EPYC, Intel Xeon).", "r²SCAN relaxation of the glass in the DFT code, 6 runs (99 atoms): 210 to 593 s each on 16 vCPUs (AMD EPYC).", "levels of the glass in the DFT code, once with HSE06 and twice with dielectric-dependent PBE0, 6 runs (99 atoms): 359 to 707 s each on 16 vCPUs (AMD EPYC, Intel Xeon).", "melt and quench of the insulator on the channel with PET-MAD, 10 runs (285 atoms): 760 to 2,083 s each on 16 vCPUs (AMD EPYC, Intel Xeon).", "r²SCAN relaxation of the stack in the DFT code, 10 runs (375 atoms): 418 to 1,786 s each on 16 vCPUs (AMD EPYC, Intel Xeon)."]}